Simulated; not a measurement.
{"formula": "La3TaO7", "space_group": "P-1", "property": "vacancy", "of": {"defect": "La vacancy", "site": ["La", "2i", 0.2541, 0.4673, 0.3861], "charge": 0}, "method": {"name": "r²SCAN supercell, relaxed in a fixed cell", "program": "dft", "known_error": "In 25 pure metals the vacancy's energy was 0.3 eV from the measured one on average and up to 1.1 eV off, and five vacancies other than O's in compounds with a gap were 0.2 to 1.1 eV too low; no alloy or metallic compound was checked, and of magnetic compounds only two oxides, whose O vacancies were 0.3 and 0.9 eV too high."}, "notes": ["It is in a supercell of 66 atoms that repeats every 10.0 Å.", "In the compound the chemical potential of La is at most its element's, and wherever it is lower, the vacancy costs less by as much.", "Only the neutral defect was calculated, though in a crystal with a gap a charged one may cost less.", "An element's sites are numbered in the order in which the structure lists them.", "The values leave out spin–orbit coupling.", "The remaining notes are on the crystal's structure and ground state.", "In a wide-gap oxide of Ti, V, Nb, Ta, Mo or W, the gap in r²SCAN is typically 0 to 15% below the measured edge of absorption, by our tests."], "caution": "Some of these results are doubtful; see the notes after them.", "structure": {"cell": {"a": 6.676, "b": 6.736, "c": 7.867, "alpha": 73.07, "beta": 89.94, "gamma": 83.23}, "sites": [["La", "2i", 0.2541, 0.4673, 0.3861], ["La", "2i", 0.2564, 0.4738, 0.8802], ["La", "2i", 0.4563, 0.9923, 0.2507], ["Ta", "1a", 0, 0, 0], ["Ta", "1b", 0, 0, 0.5], ["O", "2i", 0.0602, 0.9839, 0.2545], ["O", "2i", 0.0785, 0.6875, 0.0667], ["O", "2i", 0.079, 0.6864, 0.5893], ["O", "2i", 0.2804, 0.0662, 0.9556], ["O", "2i", 0.2797, 0.068, 0.5109], ["O", "2i", 0.4377, 0.3534, 0.1622], ["O", "2i", 0.4496, 0.3666, 0.6586]], "relaxed_in": "r²SCAN", "starting_structure": "a guess, made by putting other elements into another crystal's structure, and relaxing or resizing it with learned potentials"}, "values": {"formation_energy_with_its_atom_put_in_its_element_eV": 11.32, "the_same_with_no_atom_moved_eV": 14.98, "element_as": "double hcp La (space group P6_3/mmc)", "change_of_net_moment_muB": 1.0}, "ground_state": {"method": "r²SCAN", "program": "dft", "energy_above_hull_meV_per_atom": 9, "magnetic_order": "none"}, "notes_on_the_results": {"notes": ["Of the sites that DFT relaxed, the cheapest is La1.", "Relaxing moves the nearest atoms: 7 O by between 0.67 Å inwards and 0.43 Å outwards. The distances that shorten by 0.4 Å or more, to under 3.6 Å, are 1 O–O from 2.75 to 1.32 Å, 1 La–O from 3.42 to 2.76 Å, 2 O–O from 3.75 to 3.28 Å and 1 O–O from 3.93 to 3.37 Å.", "The crystal's gap in r²SCAN is 4.11 eV, and the vacancy leaves 1.0 empty states in it, about 1.2 eV above the valence band. Its filled levels lie up to about 0.1 eV above the valence band.", "Many real oxides, nitrides and halides trap a hole on one or two anions beside a cation's vacancy, and a functional without exact exchange tends to spread it. So such a vacancy's empty levels may lie much deeper in the gap, and nothing here shows that it is a shallow acceptor.", "One La lies 6.8 Å away, about as far as the supercell reaches, yet its bond to one O, which is 6.5 Å from the defect, goes from 2.58 to 2.71 Å. So the distortion may be that of the defect and its copies together, and a lone one's may differ. A learned potential (PET-OMat) gave DFT its first guess. It also pushed the atoms around this vacancy to look for other minima, and the lowest that it reached in that way led DFT to a higher form. Eight further starting structures for DFT, on one of the sites, had a new bond between two of the vacancy's anions, or one anion moved into the empty site. Those gave no clearly lower form. Also relaxed: La1 from a pushed guess, 0.28 eV higher (its largest move is O's 1.14 Å and its shortest new contact is O–O at 1.32 Å); La1 from a starting structure with an anion in the empty site, 1.16 eV higher (its largest move is O's 2.60 Å, its shortest new contact is O–O at 1.32 Å and its highest filled level lies about 0.5 eV above the valence band); La1 from a starting structure with an anion in the empty site, 1.19 eV higher (its largest move is O's 1.97 Å and its shortest new contact is O–O at 1.34 Å); La1 from a starting structure with bonded anions, 1.29 eV higher; La1 from the undistorted crystal, 2.05 eV higher; La1 from a starting structure with bonded anions, 2.18 eV higher. Further sites were relaxed only with that potential, which puts La2 and La3 higher, though it can misrank them.", "The remaining notes are on the crystal's structure and ground state.", "The crystal lies 9 meV per atom above another structure of this formula, one from the Materials Project in space group Cmcm."]}, "run_times": {"this_property": ["The learned potential PET-OMat, relaxations of a supercell with a vacancy (65 atoms, 3 defect positions): 73 s on 16 vCPUs (Intel Xeon).", "r²SCAN relaxation in a fixed cell, 23 runs (8 k-points): from 35 s (65 atoms, 7 steps) to 2.6 min (65 atoms, spin-polarised, 16 steps) on 16 vCPUs (AMD EPYC), summing to 30 min.", "r²SCAN single point, 27 runs: from 12 s (22 atoms, 54 k-points) to 74 s (65 atoms, 18 k-points, spin-polarised) on 16 vCPUs (AMD EPYC), summing to 19 min.", "r²SCAN single point (22 atoms, 24 k-points): 19 s on 4 vCPUs (AMD EPYC).", "Together these used 13 vCPU-hours.", "Its runs, timed or not, include those on the perfect crystal, but not any shared ones behind its element's energy."]}}